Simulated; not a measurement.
{"formula": "Ni5SnTe2", "space_group": "I4/mmm", "property": "Mössbauer parameters", "of": {"nucleus": "119Sn"}, "method": {"name": "r²SCAN+rVV10", "program": "dft", "known_error": "In our tests its isomer shifts missed 27 measured ones by 0.12 mm/s on average, and its splittings were typically a quarter off, and too large for tin(II)."}, "notes": ["The parameters are for atoms at rest. Velocities are for the γ ray of 23.87 keV. The splitting has the sign of eQVzz, for the excited level's tabulated quadrupole moment Q of −132 mb (Stone, IAEA, INDC(NDS)-0833, 2021).", "The hyperfine field rests on the calculated magnetic order, leaves out its orbital and dipolar parts, and isn't given as a value. At Sb in Pd₂MnSb it was 15% too large (Phys. Rev. C 13, OSTI 7362589).", "The isomer shift is against CaSnO₃ or SnO₂, from the density at the nucleus by a straight line that is fitted to the measured shifts of 27 sites. How well it ranks similar crystals hasn't been tested.", "Spin–orbit coupling is left out, which can move the gradients at and beside Sn and Te. In our tests it moved some heavy elements' by next to nothing, and Bi's in Bi₂Se₃ by over half.", "The gradients are those of the magnetic state, whose order, uneven filling of the orbitals or slight distortion can give a site a gradient or an asymmetry that the structure's symmetry forbids."], "caution": "The crystal's structure or ground state is in some doubt; see the notes after the results.", "structure": {"cell": {"a": 3.725, "c": 19.387}, "sites": [["Ni", "2a", 0, 0, 0], ["Ni", "8g", 0, 0.5, 0.0928], ["Sn", "2b", 0, 0, 0.5], ["Te", "4e", 0, 0, 0.1773]], "relaxed_in": "r²SCAN+rVV10", "starting_structure": "a calculated one from the Alexandria database"}, "values": {"sites": {"Sn": {"isomer_shift_mm_per_s": 1.33, "quadrupole_splitting_mm_per_s": 0.24, "Vzz_1e21_V_per_m2": -2.85, "asymmetry": 0, "Vzz_axis": "along c", "contact_hyperfine_field_T": null}}}, "ground_state": {"method": "r²SCAN+rVV10", "program": "dft", "energy_above_hull_meV_per_atom": 0, "magnetic_order": "antiferromagnetic", "kind_of_order_is_decided_in_this_method": false}, "notes_on_the_results": {"notes": ["At Sn the calculation gives a contact hyperfine field of zero.", "By Löwdin's projections, Sn's valence shell holds 1.45 s and 3.16 p electrons, of which the p orbital along the axis of Vzz holds 1.09 electrons, and the two across it 1.03 each on average. These counts move charge from anions to cations, so they compare only between sites with like neighbours, and to about 0.03 electron. In our tests an imbalance of under 0.2 electron followed the gradient poorly. In a few test crystals an s electron was worth about +3.6 mm/s of shift, and a p electron −0.4.", "The remaining notes are on the crystal's structure and ground state.", "The magnetic order is undecided, since the lowest states are too close to rank with confidence. Only some starts reach its moments, and DFT often gives such a metal moments that the real one lacks, so this one's may not be real."]}, "run_times": {"this_property": ["r²SCAN+rVV10 single point with electric field gradients, 2 runs (8 atoms, spin-polarised): 86 s (1,600 k-points) and 1.9 min (3,125 k-points) on 16 vCPUs (AMD EPYC).", "r²SCAN+rVV10 single point (8 atoms, 675 k-points, spin-polarised): 51 s on 16 vCPUs (AMD EPYC).", "Together these used 67 vCPU-minutes."]}}